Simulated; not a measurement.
{"formula": "Y4RhSb", "space_group": "P2_1/m", "property": "electric field gradients and quadrupole couplings", "method": {"name": "r²SCAN", "program": "dft", "known_error": "In our tests on 74 crystals, 83 quadrupole couplings of various elements lay typically 10% from the measured ones, and within 25% four times in five, though small ones can be far off."}, "notes": ["The gradients are for atoms at rest. Vzz is the tensor's principal value of largest size. A coupling is the size of eQVzz/h, for the isotope's tabulated quadrupole moment Q (Stone, IAEA, INDC(NDS)-0833, 2021). A site's number counts its element's sites in the structure's order.", "Spin–orbit coupling is left out, which can move the gradients at and beside Sb. In our tests it moved some heavy elements' by next to nothing, and Bi's in Bi₂Se₃ by over half."], "caution": "Some of these results are doubtful; see the notes after them.", "structure": {"cell": {"a": 6.147, "b": 6.604, "c": 8.575, "beta": 109.6}, "sites": [["Y", "2e", 0.0626, 0.25, 0.4009], ["Y", "2e", 0.1001, 0.25, 0.8882], ["Y", "4f", 0.4936, 0.5005, 0.2925], ["Rh", "2e", 0.7691, 0.25, 0.572], ["Sb", "2e", 0.6986, 0.25, 0.0452]], "relaxed_in": "r²SCAN", "starting_structure": "a calculated one from the Alexandria database"}, "values": {"sites": {"Y1": {"Vzz_1e21_V_per_m2": 3.06, "asymmetry": 0.38}, "Y2": {"Vzz_1e21_V_per_m2": -7.4, "asymmetry": 0.71}, "Y3": {"Vzz_1e21_V_per_m2": 5.79, "asymmetry": 0.2}, "Rh": {"Vzz_1e21_V_per_m2": 14.6, "asymmetry": 0.85}, "Sb": {"Vzz_1e21_V_per_m2": -8.33, "asymmetry": 0.09, "Vzz_axis": "at 34° to its shortest bond (to Y)", "isotope": "121Sb", "quadrupole_coupling_size_MHz": 109, "highest_NQR_line_MHz": 32.8}}}, "ground_state": {"method": "r²SCAN", "program": "dft", "energy_above_hull_meV_per_atom": 78, "magnetic_order": "none"}, "notes_on_the_results": {"notes": ["By Löwdin's projections, Sb's p orbital along the axis of Vzz holds 1.33 electrons, and the two across it 1.31 each on average. These counts move charge from anions to cations, so they compare only between sites with like neighbours, and to about 0.03 electron. In our tests an imbalance of under 0.2 electron followed the gradient poorly.", "At Y1, Y2, Y3 and Rh, a coarser mesh of k-points may change the gradient by up to a quarter, or by 0.04 × 10²¹ V/m² where it is small.", "Where the asymmetry is near 1, Vzz's sign and axis say little."]}, "run_times": {"this_property": ["r²SCAN single point with electric field gradients, 2 runs (12 atoms): 11 s (270 k-points) and 20 s (576 k-points) on 16 vCPUs (AMD EPYC).", "r²SCAN single point (12 atoms, 270 k-points): 12 s on 16 vCPUs (AMD EPYC).", "Together these used 11 vCPU-minutes."]}}